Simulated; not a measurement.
{"material": "amorphous BaSiO₃ on GaN", "family": "amorphous insulators on GaN and silicon carbide", "design": {"channel": "GaN", "host": "Ba", "guest": "Si", "share": 0.5, "nitrogen": 0}, "what": "one periodic stack of amorphous BaSiO₃ and GaN(0001), with two interfaces", "formula": "Ba22Ga120H18N120O75Si22", "method": "Quenched from the melt with the learned potential PET-MAD, and partly relaxed in r²SCAN with the channel's inner planes held. The barriers use this stack's line-up, HSE06 edges for the channel, and dielectric-dependent PBE0 edges for the vibrating glass. The channel is two mirrored halves, whose backs are capped with hydrogen and face each other across a gap.", "check_against_measurements": {"summary": "Barriers for holes were compared with 18 photoemission values from three groups, mostly of simple oxides on GaN. A change of insulator within one group's values was 0.63 eV off, against 1.03 eV for predicting no change, but among the metal oxides alone it was hardly better than predicting no change. Barriers for electrons failed the same check (1.6 eV off, no better than no change), and oxynitrides, the interface's own dipole and the other properties are unchecked.", "properties": {"barrier for holes": {"bar": "missed, with an error in a change of 0.63 eV, where 0.5 was allowed and predicting no change gives 1.03", "least_change_taken_as_resolved": "0.65 eV"}}, "failed": {"barrier for electrons": "an error in a change of 1.63 eV, against a bar of 0.50 and 1.60 for predicting no change"}}, "known_limit": "Against 12 measured cases on GaN and SiC, ten of this method's conduction edges were within about 0.8 eV, as often high as low. MgO's was about 3 eV too low, and that of an oxide of Al and Ti 1.5 eV too high. So a change in the barrier for electrons between insulators was no better than predicting none.", "caveats": ["By our own rule, a cell is partly crystallised if its cations' strongest Bragg peak is over half a perfect crystal's. Glassy ones have 0.15 to 0.4 of it, and some lie between.", "The hybrid's gaps of these glasses can miss those of real films by about 2 eV either way. Silica's is 9.9 eV against a measured 8.9 (Afanas'ev and Stesmans, 2000), and MgO's barriers on GaN are 2.3 eV for holes and 0.1 for electrons, against a measured 1.2 and 2.8 (Supardan and colleagues, 2019)."], "against_photoemission": "This very pair wasn't compared. In the check's SiO₂ on GaN, the barrier for holes is within 0.1 eV of the median of 2 series of measurements (whose values span 1.2 eV). This design may miss by another amount.", "quench_ps": 13.8, "partly_crystallised": false, "strongest_bragg_peak_of_the_cations": 0.217, "barriers_ev": {"electrons": 1.732, "holes": 2.018}, "r2scan_gap_at_one_k_point_ev": 1.894, "largest_force_left_ev_angstrom": 0.27, "structure_from_learned_potential": {"lattice_angstrom": [[9.567, 5.524, 0.0], [-9.567, 5.524, 0.0], [0.0, 0.0, 50.293]], "sites_fractional": [["Ga", 0.9965, 0.4936, 0.5587], ["Ga", 0.1706, 0.8325, 0.5552], ["Ga", 0.0059, 0.9958, 0.5559], ["Ga", 0.1743, 0.3383, 0.561], ["Ga", 0.3454, 0.6691, 0.5593], ["Ga", 0.3346, 0.1642, 0.5581], ["Ga", 0.5063, 0.5045, 0.5575], ["Ga", 0.6734, 0.8359, 0.5573], ["Ga", 0.5024, 0.9995, 0.5563], ["Ga", 0.6665, 0.3326, 0.5573], ["Ga", 0.8406, 0.6664, 0.5577], ["Ga", 0.8325, 0.1683, 0.5556], ["N", 0.1707, 0.6622, 0.5476], ["N", 0.3348, 0.9997, 0.5438], ["N", 0.1702, 0.169, 0.5461], ["N", 0.3376, 0.5013, 0.5454], ["N", 0.5054, 0.8343, 0.5446], ["N", 0.4997, 0.3335, 0.5459], ["N", 0.6753, 0.6692, 0.5449], ["N", 0.8396, 0.0023, 0.5455], ["N", 0.665, 0.1661, 0.5436], ["N", 0.8349, 0.4985, 0.5446], ["N", 0.0048, 0.831, 0.5431], ["N", 0.0058, 0.333, 0.5453], ["Ga", 0.1673, 0.665, 0.5069], ["Ga", 0.3337, 0.0006, 0.5055], ["Ga", 0.1676, 0.1682, 0.5068], ["Ga", 0.3333, 0.4998, 0.5067], ["Ga", 0.5003, 0.833, 0.5061], ["Ga", 0.5, 0.3334, 0.5066], ["Ga", 0.668, 0.6669, 0.5063], ["Ga", 0.8338, 0.0, 0.5062], ["Ga", 0.6661, 0.1667, 0.5055], ["Ga", 0.8337, 0.5, 0.5062], ["Ga", 0.0, 0.8326, 0.5052], ["Ga", 0.0019, 0.3337, 0.5066], ["N", 0.0, 0.5, 0.4935], ["N", 0.1667, 0.8333, 0.4935], ["N", 0.0, 0.0, 0.4935], ["N", 0.1667, 0.3333, 0.4935], ["N", 0.3333, 0.6667, 0.4935], ["N", 0.3333, 0.1667, 0.4935], ["N", 0.5, 0.5, 0.4935], ["N", 0.6667, 0.8333, 0.4935], ["N", 0.5, 0.0, 0.4935], ["N", 0.6667, 0.3333, 0.4935], ["N", 0.8333, 0.6667, 0.4935], ["N", 0.8333, 0.1667, 0.4935], ["Ga", 0.0, 0.5, 0.4546], ["Ga", 0.1667, 0.8333, 0.4546], ["Ga", 0.0, 0.0, 0.4546], ["Ga", 0.1667, 0.3333, 0.4546], ["Ga", 0.3333, 0.6667, 0.4546], ["Ga", 0.3333, 0.1667, 0.4546], ["Ga", 0.5, 0.5, 0.4546], ["Ga", 0.6667, 0.8333, 0.4546], ["Ga", 0.5, 0.0, 0.4546], ["Ga", 0.6667, 0.3333, 0.4546], ["Ga", 0.8333, 0.6667, 0.4546], ["Ga", 0.8333, 0.1667, 0.4546], ["N", 0.1667, 0.6667, 0.4419], ["N", 0.3333, 1.0, 0.4419], ["N", 0.1667, 0.1667, 0.4419], ["N", 0.3333, 0.5, 0.4419], ["N", 0.5, 0.8333, 0.4419], ["N", 0.5, 0.3333, 0.4419], ["N", 0.6667, 0.6667, 0.4419], ["N", 0.8333, 1.0, 0.4419], ["N", 0.6667, 0.1667, 0.4419], ["N", 0.8333, 0.5, 0.4419], ["N", 0.0, 0.8333, 0.4419], ["N", 1.0, 0.3333, 0.4419], ["Ga", 0.1667, 0.6667, 0.403], ["Ga", 0.3333, 1.0, 0.403], ["Ga", 0.1667, 0.1667, 0.403], ["Ga", 0.3333, 0.5, 0.403], ["Ga", 0.5, 0.8333, 0.403], ["Ga", 0.5, 0.3333, 0.403], ["Ga", 0.6667, 0.6667, 0.403], ["Ga", 0.8333, 1.0, 0.403], ["Ga", 0.6667, 0.1667, 0.403], ["Ga", 0.8333, 0.5, 0.403], ["Ga", 0.0, 0.8333, 0.403], ["Ga", 1.0, 0.3333, 0.403], ["N", 0.0, 0.5, 0.3902], ["N", 0.1667, 0.8333, 0.3902], ["N", 0.0, 0.0, 0.3902], ["N", 0.1667, 0.3333, 0.3902], ["N", 0.3333, 0.6667, 0.3902], ["N", 0.3333, 0.1667, 0.3902], ["N", 0.5, 0.5, 0.3902], ["N", 0.6667, 0.8333, 0.3902], ["N", 0.5, 0.0, 0.3902], ["N", 0.6667, 0.3333, 0.3902], ["N", 0.8333, 0.6667, 0.3902], ["N", 0.8333, 0.1667, 0.3902], ["Ga", 0.0, 0.5, 0.3513], ["Ga", 0.1667, 0.8333, 0.3513], ["Ga", 0.0, 0.0, 0.3513], ["Ga", 0.1667, 0.3333, 0.3513], ["Ga", 0.3333, 0.6667, 0.3513], ["Ga", 0.3333, 0.1667, 0.3513], ["Ga", 0.5, 0.5, 0.3513], ["Ga", 0.6667, 0.8333, 0.3513], ["Ga", 0.5, 0.0, 0.3513], ["Ga", 0.6667, 0.3333, 0.3513], ["Ga", 0.8333, 0.6667, 0.3513], ["Ga", 0.8333, 0.1667, 0.3513], ["N", 0.1667, 0.6667, 0.3386], ["N", 0.3333, 1.0, 0.3386], ["N", 0.1667, 0.1667, 0.3386], ["N", 0.3333, 0.5, 0.3386], ["N", 0.5, 0.8333, 0.3386], ["N", 0.5, 0.3333, 0.3386], ["N", 0.6667, 0.6667, 0.3386], ["N", 0.8333, 1.0, 0.3386], ["N", 0.6667, 0.1667, 0.3386], ["N", 0.8333, 0.5, 0.3386], ["N", 0.0, 0.8333, 0.3386], ["N", 1.0, 0.3333, 0.3386], ["H", 0.3333, 1.0, 0.3183], ["H", 0.1667, 0.1667, 0.3183], ["H", 0.3333, 0.5, 0.3183], ["H", 0.5, 0.8333, 0.3183], ["H", 0.6667, 0.6667, 0.3183], ["H", 0.6667, 0.1667, 0.3183], ["H", 0.8333, 0.5, 0.3183], ["H", 0.0, 0.8333, 0.3183], ["H", 1.0, 0.3333, 0.3183], ["Ga", 0.9967, 0.4986, 0.0008], ["Ga", 0.1598, 0.8348, 0.9981], ["Ga", 0.0023, 0.0136, 0.9969], ["Ga", 0.1605, 0.3276, 0.009], ["Ga", 0.3295, 0.667, 0.9995], ["Ga", 0.3349, 0.171, 0.9972], ["Ga", 0.4965, 0.4989, 0.9973], ["Ga", 0.6589, 0.8305, 1.0], ["Ga", 0.4949, 0.9967, 0.0005], ["Ga", 0.6638, 0.3336, 0.0012], ["Ga", 0.832, 0.6684, 0.9994], ["Ga", 0.8279, 0.161, 0.9992], ["N", 0.1623, 0.6678, 0.0117], ["N", 0.3278, 0.9999, 0.0115], ["N", 0.1705, 0.1663, 0.0142], ["N", 0.3286, 0.4995, 0.0126], ["N", 0.4944, 0.8302, 0.014], ["N", 0.4988, 0.3352, 0.0124], ["N", 0.6631, 0.6651, 0.0116], ["N", 0.8279, 0.9971, 0.0121], ["N", 0.6625, 0.1644, 0.0129], ["N", 0.8321, 0.5022, 0.0132], ["N", 0.9965, 0.8405, 0.0113], ["N", 0.9931, 0.3286, 0.0139], ["Ga", 0.1667, 0.6678, 0.051], ["Ga", 0.3323, 0.0001, 0.0507], ["Ga", 0.1673, 0.1634, 0.0525], ["Ga", 0.3359, 0.5026, 0.052], ["Ga", 0.4999, 0.8334, 0.0519], ["Ga", 0.4992, 0.3333, 0.051], ["Ga", 0.6664, 0.6664, 0.0508], ["Ga", 0.833, 0.9995, 0.0509], ["Ga", 0.6659, 0.166, 0.0515], ["Ga", 0.8328, 0.5007, 0.0517], ["Ga", 0.9997, 0.8347, 0.0505], ["Ga", 0.9967, 0.3324, 0.0528], ["N", 0.0, 0.5, 0.0644], ["N", 0.1667, 0.8333, 0.0644], ["N", 0.0, 0.0, 0.0644], ["N", 0.1667, 0.3333, 0.0644], ["N", 0.3333, 0.6667, 0.0644], ["N", 0.3333, 0.1667, 0.0644], ["N", 0.5, 0.5, 0.0644], ["N", 0.6667, 0.8333, 0.0644], ["N", 0.5, 0.0, 0.0644], ["N", 0.6667, 0.3333, 0.0644], ["N", 0.8333, 0.6667, 0.0644], ["N", 0.8333, 0.1667, 0.0644], ["Ga", 0.0, 0.5, 0.1033], ["Ga", 0.1667, 0.8333, 0.1033], ["Ga", 0.0, 0.0, 0.1033], ["Ga", 0.1667, 0.3333, 0.1033], ["Ga", 0.3333, 0.6667, 0.1033], ["Ga", 0.3333, 0.1667, 0.1033], ["Ga", 0.5, 0.5, 0.1033], ["Ga", 0.6667, 0.8333, 0.1033], ["Ga", 0.5, 0.0, 0.1033], ["Ga", 0.6667, 0.3333, 0.1033], ["Ga", 0.8333, 0.6667, 0.1033], ["Ga", 0.8333, 0.1667, 0.1033], ["N", 0.1667, 0.6667, 0.116], ["N", 0.3333, 1.0, 0.116], ["N", 0.1667, 0.1667, 0.116], ["N", 0.3333, 0.5, 0.116], ["N", 0.5, 0.8333, 0.116], ["N", 0.5, 0.3333, 0.116], ["N", 0.6667, 0.6667, 0.116], ["N", 0.8333, 1.0, 0.116], ["N", 0.6667, 0.1667, 0.116], ["N", 0.8333, 0.5, 0.116], ["N", 0.0, 0.8333, 0.116], ["N", 1.0, 0.3333, 0.116], ["Ga", 0.1667, 0.6667, 0.1549], ["Ga", 0.3333, 1.0, 0.1549], ["Ga", 0.1667, 0.1667, 0.1549], ["Ga", 0.3333, 0.5, 0.1549], ["Ga", 0.5, 0.8333, 0.1549], ["Ga", 0.5, 0.3333, 0.1549], ["Ga", 0.6667, 0.6667, 0.1549], ["Ga", 0.8333, 1.0, 0.1549], ["Ga", 0.6667, 0.1667, 0.1549], ["Ga", 0.8333, 0.5, 0.1549], ["Ga", 0.0, 0.8333, 0.1549], ["Ga", 1.0, 0.3333, 0.1549], ["N", 0.0, 0.5, 0.1676], ["N", 0.1667, 0.8333, 0.1676], ["N", 0.0, 0.0, 0.1676], ["N", 0.1667, 0.3333, 0.1676], ["N", 0.3333, 0.6667, 0.1676], ["N", 0.3333, 0.1667, 0.1676], ["N", 0.5, 0.5, 0.1676], ["N", 0.6667, 0.8333, 0.1676], ["N", 0.5, 0.0, 0.1676], ["N", 0.6667, 0.3333, 0.1676], ["N", 0.8333, 0.6667, 0.1676], ["N", 0.8333, 0.1667, 0.1676], ["Ga", 0.0, 0.5, 0.2066], ["Ga", 0.1667, 0.8333, 0.2066], ["Ga", 0.0, 0.0, 0.2066], ["Ga", 0.1667, 0.3333, 0.2066], ["Ga", 0.3333, 0.6667, 0.2066], ["Ga", 0.3333, 0.1667, 0.2066], ["Ga", 0.5, 0.5, 0.2066], ["Ga", 0.6667, 0.8333, 0.2066], ["Ga", 0.5, 0.0, 0.2066], ["Ga", 0.6667, 0.3333, 0.2066], ["Ga", 0.8333, 0.6667, 0.2066], ["Ga", 0.8333, 0.1667, 0.2066], ["N", 0.1667, 0.6667, 0.2193], ["N", 0.3333, 1.0, 0.2193], ["N", 0.1667, 0.1667, 0.2193], ["N", 0.3333, 0.5, 0.2193], ["N", 0.5, 0.8333, 0.2193], ["N", 0.5, 0.3333, 0.2193], ["N", 0.6667, 0.6667, 0.2193], ["N", 0.8333, 1.0, 0.2193], ["N", 0.6667, 0.1667, 0.2193], ["N", 0.8333, 0.5, 0.2193], ["N", 0.0, 0.8333, 0.2193], ["N", 1.0, 0.3333, 0.2193], ["H", 0.3333, 1.0, 0.2396], ["H", 0.1667, 0.1667, 0.2396], ["H", 0.3333, 0.5, 0.2396], ["H", 0.5, 0.8333, 0.2396], ["H", 0.6667, 0.6667, 0.2396], ["H", 0.6667, 0.1667, 0.2396], ["H", 0.8333, 0.5, 0.2396], ["H", 0.0, 0.8333, 0.2396], ["H", 1.0, 0.3333, 0.2396], ["O", 0.1791, 0.8556, 0.5943], ["Si", 0.0182, 0.8297, 0.6059], ["O", 0.5058, 0.721, 0.8056], ["O", 0.8799, 0.4999, 0.881], ["O", 0.7162, 0.975, 0.7909], ["O", 0.6232, 0.9357, 0.8395], ["O", 0.4558, 0.9294, 0.797], ["O", 0.5254, 0.0999, 0.6809], ["O", 0.0107, 0.9968, 0.6945], ["O", 0.8072, 0.2918, 0.6361], ["O", 0.6753, 0.8609, 0.6873], ["O", 0.9618, 0.8457, 0.9231], ["O", 0.0781, 0.4963, 0.6785], ["Ba", 0.3322, 0.0245, 0.9299], ["Si", 0.7901, 0.9833, 0.8474], ["Si", 0.9605, 0.4919, 0.9084], ["O", 0.7486, 0.2309, 0.7991], ["O", 0.0117, 0.9604, 0.592], ["Ba", 0.8304, 0.3182, 0.6851], ["O", 0.1894, 0.347, 0.5973], ["O", 0.6908, 0.339, 0.9645], ["Si", 0.3519, 0.261, 0.8814], ["O", 0.8938, 0.6142, 0.8337], ["O", 0.1268, 0.8268, 0.9613], ["Ba", 0.7962, 0.7323, 0.6651], ["Si", 0.6783, 0.916, 0.7175], ["Ba", 0.5018, 0.1608, 0.7762], ["Si", 0.3536, 0.5711, 0.8107], ["O", 0.8986, 0.6864, 0.5927], ["O", 0.5447, 0.3301, 0.8185], ["O", 0.0934, 0.2741, 0.6997], ["Ba", 0.6975, 0.6256, 0.8105], ["Ba", 0.3166, 0.7526, 0.7514], ["O", 0.247, 0.5464, 0.7867], ["Ba", 0.9814, 0.4797, 0.7902], ["O", 0.8775, 0.7375, 0.774], ["O", 0.0909, 0.0356, 0.7449], ["Si", 0.91, 0.6751, 0.7478], ["O", 0.8306, 0.8697, 0.837], ["Ba", 0.9821, 0.1368, 0.6177], ["O", 0.4984, 0.2641, 0.8862], ["Si", 0.5669, 0.8909, 0.808], ["O", 0.8406, 0.0355, 0.877], ["Ba", 0.0136, 0.8701, 0.8742], ["O", 0.8799, 0.1278, 0.8286], ["O", 0.0188, 0.8308, 0.6374], ["Si", 0.8282, 0.1427, 0.7978], ["Ba", 0.2395, 0.9767, 0.6795], ["O", 0.3374, 0.1868, 0.9615], ["Si", 0.6358, 0.4198, 0.7234], ["O", 0.6733, 0.0636, 0.7174], ["Ba", 0.015, 0.9888, 0.7937], ["Si", 0.8097, 0.3175, 0.605], ["O", 0.2894, 0.4664, 0.6673], ["Si", 0.5462, 0.0991, 0.7125], ["O", 0.7753, 0.5155, 0.7422], ["O", 0.9215, 0.7779, 0.7219], ["O", 0.4885, 0.8425, 0.9205], ["O", 0.4772, 0.4925, 0.9619], ["Ba", 0.6051, 0.9834, 0.6448], ["O", 0.9758, 0.4528, 0.9654], ["O", 0.9855, 0.4408, 0.8409], ["O", 0.388, 0.6757, 0.5959], ["Si", 0.0419, 0.1422, 0.6787], ["Ba", 0.6205, 0.4691, 0.9289], ["O", 0.3472, 0.681, 0.963], ["Ba", 0.1728, 0.5586, 0.6293], ["O", 0.6657, 0.8262, 0.5939], ["O", 0.8432, 0.6642, 0.9624], ["O", 0.5519, 0.6816, 0.6378], ["O", 0.5478, 0.7962, 0.7332], ["O", 0.2543, 0.5188, 0.7188], ["Ba", 0.3847, 0.3471, 0.6311], ["O", 0.2852, 0.186, 0.7982], ["O", 0.9618, 0.4516, 0.595], ["Si", 0.5355, 0.6819, 0.6061], ["O", 0.8093, 0.1799, 0.9625], ["Ba", 0.4976, 0.5953, 0.7011], ["O", 0.4638, 0.9794, 0.592], ["O", 0.4047, 0.0051, 0.7285], ["O", 0.6711, 0.4838, 0.6934], ["O", 0.8275, 0.9563, 0.732], ["Si", 0.3393, 0.9949, 0.6055], ["Ba", 0.2293, 0.345, 0.9441], ["Si", 0.3882, 0.3071, 0.8186], ["O", 0.3251, 0.2827, 0.8487], ["O", 0.9017, 0.1205, 0.6649], ["Ba", 0.3264, 0.6791, 0.8845], ["O", 0.9975, 0.6333, 0.9244], ["Ba", 0.0951, 0.311, 0.8627], ["O", 0.3484, 0.9782, 0.6365], ["Si", 0.8264, 0.3295, 0.9547], ["O", 0.3007, 0.558, 0.8403], ["O", 0.8043, 0.1765, 0.5915], ["Si", 0.9643, 0.9443, 0.7256], ["Si", 0.4829, 0.8256, 0.9523], ["O", 0.1627, 0.1613, 0.658], ["O", 0.626, 0.2634, 0.7242], ["O", 0.1225, 0.708, 0.8645], ["Si", 0.1798, 0.4457, 0.691], ["O", 0.4747, 0.9607, 0.9645], ["O", 0.2161, 0.111, 0.8887], ["Si", 0.9825, 0.7462, 0.9438], ["O", 0.8289, 0.3522, 0.9223], ["O", 0.047, 0.6621, 0.7505], ["Ba", 0.6844, 0.2677, 0.852], ["O", 0.345, 0.3866, 0.8972], ["Si", 0.9825, 0.5737, 0.8537], ["Ba", 0.2258, 0.3207, 0.7547], ["O", 0.5278, 0.5396, 0.5937], ["O", 0.6292, 0.8362, 0.9636], ["O", 0.4071, 0.4553, 0.806], ["O", 0.4948, 0.4031, 0.736], ["O", 0.0192, 0.0984, 0.9653], ["O", 0.0883, 0.4664, 0.9026], ["Ba", 0.8267, 0.9912, 0.9304], ["O", 0.3369, 0.1342, 0.5949], ["O", 0.6806, 0.3324, 0.5935], ["O", 0.9686, 0.2116, 0.7805]]}, "structure_after_r2scan": {"lattice_angstrom": [[9.567, 5.524, 0.0], [-9.567, 5.524, 0.0], [0.0, 0.0, 50.293]], "sites_fractional": [["Ga", 0.9961, 0.4945, 0.5586], ["Ga", 0.1695, 0.833, 0.5555], ["Ga", 0.0048, 0.9965, 0.556], ["Ga", 0.1739, 0.3395, 0.561], ["Ga", 0.3446, 0.6693, 0.5595], ["Ga", 0.3338, 0.1648, 0.5587], ["Ga", 0.5057, 0.5053, 0.5578], ["Ga", 0.6724, 0.8362, 0.558], ["Ga", 0.5009, 0.9998, 0.5569], ["Ga", 0.6659, 0.3337, 0.5574], ["Ga", 0.8397, 0.6667, 0.5579], ["Ga", 0.8311, 0.1694, 0.5564], ["N", 0.1704, 0.6634, 0.5477], ["N", 0.3338, 0.0003, 0.5442], ["N", 0.1698, 0.1695, 0.5463], ["N", 0.3374, 0.5023, 0.5454], ["N", 0.5049, 0.8352, 0.545], ["N", 0.4987, 0.334, 0.5461], ["N", 0.6749, 0.6702, 0.5451], ["N", 0.8382, 0.0032, 0.5459], ["N", 0.6638, 0.1663, 0.544], ["N", 0.8346, 0.4995, 0.5446], ["N", 0.0042, 0.8315, 0.5433], ["N", 0.0043, 0.3332, 0.5455], ["Ga", 0.1673, 0.6653, 0.507], ["Ga", 0.3337, 0.0008, 0.5058], ["Ga", 0.1678, 0.1684, 0.5069], ["Ga", 0.3333, 0.4999, 0.5068], ["Ga", 0.5004, 0.8333, 0.5063], ["Ga", 0.4997, 0.3335, 0.5067], ["Ga", 0.668, 0.6672, 0.5064], ["Ga", 0.8335, 0.0003, 0.5064], ["Ga", 0.6659, 0.1666, 0.5058], ["Ga", 0.8336, 0.5002, 0.5062], ["Ga", 0.9999, 0.8326, 0.5053], ["Ga", 0.0016, 0.3335, 0.5067], ["N", 0.0, 0.5, 0.4935], ["N", 0.1667, 0.8333, 0.4935], ["N", 0.0, 0.0, 0.4935], ["N", 0.1667, 0.3333, 0.4935], ["N", 0.3333, 0.6667, 0.4935], ["N", 0.3333, 0.1667, 0.4935], ["N", 0.5, 0.5, 0.4935], ["N", 0.6667, 0.8333, 0.4935], ["N", 0.5, 0.0, 0.4935], ["N", 0.6667, 0.3333, 0.4935], ["N", 0.8333, 0.6667, 0.4935], ["N", 0.8333, 0.1667, 0.4935], ["Ga", 0.0, 0.5, 0.4546], ["Ga", 0.1667, 0.8333, 0.4546], ["Ga", 0.0, 0.0, 0.4546], ["Ga", 0.1667, 0.3333, 0.4546], ["Ga", 0.3333, 0.6667, 0.4546], ["Ga", 0.3333, 0.1667, 0.4546], ["Ga", 0.5, 0.5, 0.4546], ["Ga", 0.6667, 0.8333, 0.4546], ["Ga", 0.5, 0.0, 0.4546], ["Ga", 0.6667, 0.3333, 0.4546], ["Ga", 0.8333, 0.6667, 0.4546], ["Ga", 0.8333, 0.1667, 0.4546], ["N", 0.1667, 0.6667, 0.4419], ["N", 0.3333, 1.0, 0.4419], ["N", 0.1667, 0.1667, 0.4419], ["N", 0.3333, 0.5, 0.4419], ["N", 0.5, 0.8333, 0.4419], ["N", 0.5, 0.3333, 0.4419], ["N", 0.6667, 0.6667, 0.4419], ["N", 0.8333, 1.0, 0.4419], ["N", 0.6667, 0.1667, 0.4419], ["N", 0.8333, 0.5, 0.4419], ["N", 0.0, 0.8333, 0.4419], ["N", 1.0, 0.3333, 0.4419], ["Ga", 0.1667, 0.6667, 0.403], ["Ga", 0.3333, 1.0, 0.403], ["Ga", 0.1667, 0.1667, 0.403], ["Ga", 0.3333, 0.5, 0.403], ["Ga", 0.5, 0.8333, 0.403], ["Ga", 0.5, 0.3333, 0.403], ["Ga", 0.6667, 0.6667, 0.403], ["Ga", 0.8333, 1.0, 0.403], ["Ga", 0.6667, 0.1667, 0.403], ["Ga", 0.8333, 0.5, 0.403], ["Ga", 0.0, 0.8333, 0.403], ["Ga", 1.0, 0.3333, 0.403], ["N", 0.0, 0.5, 0.3902], ["N", 0.1667, 0.8333, 0.3902], ["N", 0.0, 0.0, 0.3902], ["N", 0.1667, 0.3333, 0.3902], ["N", 0.3333, 0.6667, 0.3902], ["N", 0.3333, 0.1667, 0.3902], ["N", 0.5, 0.5, 0.3902], ["N", 0.6667, 0.8333, 0.3902], ["N", 0.5, 0.0, 0.3902], ["N", 0.6667, 0.3333, 0.3902], ["N", 0.8333, 0.6667, 0.3902], ["N", 0.8333, 0.1667, 0.3902], ["Ga", 0.0, 0.5, 0.3513], ["Ga", 0.1667, 0.8333, 0.3513], ["Ga", 0.0, 0.0, 0.3513], ["Ga", 0.1667, 0.3333, 0.3513], ["Ga", 0.3333, 0.6667, 0.3513], ["Ga", 0.3333, 0.1667, 0.3513], ["Ga", 0.5, 0.5, 0.3513], ["Ga", 0.6667, 0.8333, 0.3513], ["Ga", 0.5, 0.0, 0.3513], ["Ga", 0.6667, 0.3333, 0.3513], ["Ga", 0.8333, 0.6667, 0.3513], ["Ga", 0.8333, 0.1667, 0.3513], ["N", 0.1667, 0.6667, 0.3386], ["N", 0.3333, 1.0, 0.3386], ["N", 0.1667, 0.1667, 0.3386], ["N", 0.3333, 0.5, 0.3386], ["N", 0.5, 0.8333, 0.3386], ["N", 0.5, 0.3333, 0.3386], ["N", 0.6667, 0.6667, 0.3386], ["N", 0.8333, 1.0, 0.3386], ["N", 0.6667, 0.1667, 0.3386], ["N", 0.8333, 0.5, 0.3386], ["N", 0.0, 0.8333, 0.3386], ["N", 1.0, 0.3333, 0.3386], ["H", 0.3333, 1.0, 0.3183], ["H", 0.1667, 0.1667, 0.3183], ["H", 0.3333, 0.5, 0.3183], ["H", 0.5, 0.8333, 0.3183], ["H", 0.6667, 0.6667, 0.3183], ["H", 0.6667, 0.1667, 0.3183], ["H", 0.8333, 0.5, 0.3183], ["H", 0.0, 0.8333, 0.3183], ["H", 1.0, 0.3333, 0.3183], ["Ga", 0.0012, 0.4992, 0.0016], ["Ga", 0.1608, 0.8335, 0.9997], ["Ga", 0.0104, 0.0221, 0.9992], ["Ga", 0.1503, 0.3086, 0.0024], ["Ga", 0.3295, 0.6648, 0.0006], ["Ga", 0.3424, 0.1711, 0.9973], ["Ga", 0.4916, 0.4968, 0.9973], ["Ga", 0.6578, 0.8291, 0.9992], ["Ga", 0.4954, 0.9959, 0.0001], ["Ga", 0.6693, 0.3355, 0.0013], ["Ga", 0.8314, 0.6682, 0.9997], ["Ga", 0.8305, 0.1643, 0.9992], ["N", 0.1645, 0.6684, 0.0126], ["N", 0.3304, 0.9982, 0.0119], ["N", 0.1804, 0.1645, 0.0153], ["N", 0.3193, 0.49, 0.0114], ["N", 0.4959, 0.8298, 0.0138], ["N", 0.5044, 0.3379, 0.0123], ["N", 0.6612, 0.6643, 0.0114], ["N", 0.8279, 0.9964, 0.0113], ["N", 0.6631, 0.1638, 0.0125], ["N", 0.8364, 0.5044, 0.0134], ["N", 0.9966, 0.8417, 0.0116], ["N", 0.994, 0.3285, 0.014], ["Ga", 0.1668, 0.6675, 0.0516], ["Ga", 0.3327, 0.0005, 0.0508], ["Ga", 0.1691, 0.1661, 0.0528], ["Ga", 0.3318, 0.4984, 0.0509], ["Ga", 0.5, 0.8334, 0.0519], ["Ga", 0.4997, 0.3337, 0.0509], ["Ga", 0.6656, 0.6661, 0.0507], ["Ga", 0.8324, 0.9992, 0.0507], ["Ga", 0.666, 0.166, 0.0513], ["Ga", 0.8335, 0.5009, 0.0518], ["Ga", 0.9995, 0.8351, 0.0507], ["Ga", 0.9992, 0.3324, 0.0522], ["N", 0.0, 0.5, 0.0644], ["N", 0.1667, 0.8333, 0.0644], ["N", 0.0, 0.0, 0.0644], ["N", 0.1667, 0.3333, 0.0644], ["N", 0.3333, 0.6667, 0.0644], ["N", 0.3333, 0.1667, 0.0644], ["N", 0.5, 0.5, 0.0644], ["N", 0.6667, 0.8333, 0.0644], ["N", 0.5, 0.0, 0.0644], ["N", 0.6667, 0.3333, 0.0644], ["N", 0.8333, 0.6667, 0.0644], ["N", 0.8333, 0.1667, 0.0644], ["Ga", 0.0, 0.5, 0.1033], ["Ga", 0.1667, 0.8333, 0.1033], ["Ga", 0.0, 0.0, 0.1033], ["Ga", 0.1667, 0.3333, 0.1033], ["Ga", 0.3333, 0.6667, 0.1033], ["Ga", 0.3333, 0.1667, 0.1033], ["Ga", 0.5, 0.5, 0.1033], ["Ga", 0.6667, 0.8333, 0.1033], ["Ga", 0.5, 0.0, 0.1033], ["Ga", 0.6667, 0.3333, 0.1033], ["Ga", 0.8333, 0.6667, 0.1033], ["Ga", 0.8333, 0.1667, 0.1033], ["N", 0.1667, 0.6667, 0.116], ["N", 0.3333, 1.0, 0.116], ["N", 0.1667, 0.1667, 0.116], ["N", 0.3333, 0.5, 0.116], ["N", 0.5, 0.8333, 0.116], ["N", 0.5, 0.3333, 0.116], ["N", 0.6667, 0.6667, 0.116], ["N", 0.8333, 1.0, 0.116], ["N", 0.6667, 0.1667, 0.116], ["N", 0.8333, 0.5, 0.116], ["N", 0.0, 0.8333, 0.116], ["N", 1.0, 0.3333, 0.116], ["Ga", 0.1667, 0.6667, 0.1549], ["Ga", 0.3333, 1.0, 0.1549], ["Ga", 0.1667, 0.1667, 0.1549], ["Ga", 0.3333, 0.5, 0.1549], ["Ga", 0.5, 0.8333, 0.1549], ["Ga", 0.5, 0.3333, 0.1549], ["Ga", 0.6667, 0.6667, 0.1549], ["Ga", 0.8333, 1.0, 0.1549], ["Ga", 0.6667, 0.1667, 0.1549], ["Ga", 0.8333, 0.5, 0.1549], ["Ga", 0.0, 0.8333, 0.1549], ["Ga", 1.0, 0.3333, 0.1549], ["N", 0.0, 0.5, 0.1676], ["N", 0.1667, 0.8333, 0.1676], ["N", 0.0, 0.0, 0.1676], ["N", 0.1667, 0.3333, 0.1676], ["N", 0.3333, 0.6667, 0.1676], ["N", 0.3333, 0.1667, 0.1676], ["N", 0.5, 0.5, 0.1676], ["N", 0.6667, 0.8333, 0.1676], ["N", 0.5, 0.0, 0.1676], ["N", 0.6667, 0.3333, 0.1676], ["N", 0.8333, 0.6667, 0.1676], ["N", 0.8333, 0.1667, 0.1676], ["Ga", 0.0, 0.5, 0.2066], ["Ga", 0.1667, 0.8333, 0.2066], ["Ga", 0.0, 0.0, 0.2066], ["Ga", 0.1667, 0.3333, 0.2066], ["Ga", 0.3333, 0.6667, 0.2066], ["Ga", 0.3333, 0.1667, 0.2066], ["Ga", 0.5, 0.5, 0.2066], ["Ga", 0.6667, 0.8333, 0.2066], ["Ga", 0.5, 0.0, 0.2066], ["Ga", 0.6667, 0.3333, 0.2066], ["Ga", 0.8333, 0.6667, 0.2066], ["Ga", 0.8333, 0.1667, 0.2066], ["N", 0.1667, 0.6667, 0.2193], ["N", 0.3333, 1.0, 0.2193], ["N", 0.1667, 0.1667, 0.2193], ["N", 0.3333, 0.5, 0.2193], ["N", 0.5, 0.8333, 0.2193], ["N", 0.5, 0.3333, 0.2193], ["N", 0.6667, 0.6667, 0.2193], ["N", 0.8333, 1.0, 0.2193], ["N", 0.6667, 0.1667, 0.2193], ["N", 0.8333, 0.5, 0.2193], ["N", 0.0, 0.8333, 0.2193], ["N", 1.0, 0.3333, 0.2193], ["H", 0.3333, 1.0, 0.2396], ["H", 0.1667, 0.1667, 0.2396], ["H", 0.3333, 0.5, 0.2396], ["H", 0.5, 0.8333, 0.2396], ["H", 0.6667, 0.6667, 0.2396], ["H", 0.6667, 0.1667, 0.2396], ["H", 0.8333, 0.5, 0.2396], ["H", 0.0, 0.8333, 0.2396], ["H", 1.0, 0.3333, 0.2396], ["O", 0.1752, 0.856, 0.5949], ["Si", 0.0143, 0.8311, 0.6062], ["O", 0.5028, 0.719, 0.8033], ["O", 0.8868, 0.5089, 0.8798], ["O", 0.7134, 0.9782, 0.7933], ["O", 0.6063, 0.9142, 0.8411], ["O", 0.4479, 0.926, 0.7997], ["O", 0.521, 0.1255, 0.6813], ["O", 0.001, 0.0092, 0.6958], ["O", 0.8055, 0.3051, 0.6366], ["O", 0.6647, 0.8757, 0.6872], ["O", 0.9867, 0.8784, 0.9285], ["O", 0.0735, 0.5134, 0.6783], ["Ba", 0.3082, 0.0043, 0.9301], ["Si", 0.7757, 0.9683, 0.8493], ["Si", 0.9721, 0.5124, 0.907], ["O", 0.7453, 0.2323, 0.8007], ["O", 0.0087, 0.9617, 0.5922], ["Ba", 0.8248, 0.34, 0.6859], ["O", 0.1886, 0.3506, 0.5973], ["O", 0.7104, 0.3517, 0.9649], ["Si", 0.3337, 0.2286, 0.8791], ["O", 0.8535, 0.5756, 0.832], ["O", 0.126, 0.8161, 0.9633], ["Ba", 0.7957, 0.7511, 0.6666], ["Si", 0.6673, 0.9297, 0.7174], ["Ba", 0.5007, 0.1563, 0.7773], ["Si", 0.3483, 0.5751, 0.8101], ["O", 0.8954, 0.6875, 0.5931], ["O", 0.5414, 0.338, 0.8168], ["O", 0.0768, 0.2848, 0.6994], ["Ba", 0.69, 0.6231, 0.8055], ["Ba", 0.3035, 0.7556, 0.7508], ["O", 0.2382, 0.5533, 0.787], ["Ba", 0.9698, 0.4766, 0.7883], ["O", 0.905, 0.7502, 0.7755], ["O", 0.0767, 0.0462, 0.7467], ["Si", 0.9066, 0.6826, 0.7473], ["O", 0.8229, 0.8649, 0.836], ["Ba", 0.9828, 0.1403, 0.6176], ["O", 0.489, 0.2521, 0.8845], ["Si", 0.5614, 0.8864, 0.8086], ["O", 0.8147, 0.9958, 0.8801], ["Ba", 0.9808, 0.8511, 0.8771], ["O", 0.8587, 0.1243, 0.8338], ["O", 0.0143, 0.8369, 0.6377], ["Si", 0.8248, 0.1437, 0.8018], ["Ba", 0.2342, 0.9918, 0.6798], ["O", 0.3664, 0.1842, 0.9617], ["Si", 0.6263, 0.4341, 0.7246], ["O", 0.6647, 0.0788, 0.7174], ["Ba", 0.0217, 0.9935, 0.7966], ["Si", 0.8099, 0.3246, 0.6053], ["O", 0.2791, 0.4737, 0.6673], ["Si", 0.5389, 0.1168, 0.7128], ["O", 0.7535, 0.5325, 0.7458], ["O", 0.9097, 0.7898, 0.7232], ["O", 0.4644, 0.8291, 0.9197], ["O", 0.4669, 0.495, 0.962], ["Ba", 0.6081, 0.0079, 0.6453], ["O", 0.994, 0.4639, 0.9654], ["O", 0.9949, 0.4511, 0.8387], ["O", 0.3856, 0.6771, 0.5962], ["Si", 0.031, 0.1515, 0.679], ["Ba", 0.5667, 0.4026, 0.9317], ["O", 0.3466, 0.6833, 0.9639], ["Ba", 0.169, 0.5684, 0.6293], ["O", 0.664, 0.827, 0.5947], ["O", 0.8415, 0.668, 0.9628], ["O", 0.5451, 0.6764, 0.6383], ["O", 0.5364, 0.809, 0.7329], ["O", 0.2464, 0.5281, 0.7187], ["Ba", 0.3785, 0.3562, 0.6317], ["O", 0.2866, 0.1855, 0.7966], ["O", 0.9621, 0.4563, 0.5949], ["Si", 0.5325, 0.6828, 0.6067], ["O", 0.8179, 0.189, 0.9621], ["Ba", 0.4894, 0.6076, 0.7002], ["O", 0.4607, 0.982, 0.5927], ["O", 0.397, 0.0177, 0.7283], ["O", 0.6739, 0.5017, 0.6951], ["O", 0.8145, 0.9678, 0.7324], ["Si", 0.3343, 0.9949, 0.6061], ["Ba", 0.2348, 0.4306, 0.9406], ["Si", 0.3826, 0.3071, 0.8174], ["O", 0.3181, 0.2775, 0.8475], ["O", 0.8918, 0.1238, 0.6639], ["Ba", 0.3427, 0.7585, 0.8739], ["O", 0.9933, 0.6501, 0.9226], ["Ba", 0.1122, 0.3368, 0.8619], ["O", 0.3412, 0.9752, 0.6371], ["Si", 0.8438, 0.3422, 0.9543], ["O", 0.3089, 0.5742, 0.8405], ["O", 0.8038, 0.1815, 0.5925], ["Si", 0.9524, 0.9563, 0.7269], ["Si", 0.4791, 0.8259, 0.9514], ["O", 0.1557, 0.1706, 0.6593], ["O", 0.62, 0.2789, 0.726], ["O", 0.1057, 0.7236, 0.8571], ["Si", 0.1701, 0.4564, 0.6909], ["O", 0.4748, 0.9621, 0.9639], ["O", 0.2156, 0.0654, 0.8817], ["Si", 0.983, 0.7528, 0.9455], ["O", 0.8538, 0.366, 0.9218], ["O", 0.0301, 0.6482, 0.7447], ["Ba", 0.6849, 0.2864, 0.8507], ["O", 0.3005, 0.3284, 0.8981], ["Si", 0.9724, 0.574, 0.8505], ["Ba", 0.2206, 0.3263, 0.7551], ["O", 0.5248, 0.541, 0.5939], ["O", 0.6285, 0.8403, 0.9624], ["O", 0.3898, 0.4511, 0.8054], ["O", 0.4802, 0.4148, 0.7347], ["O", 0.0523, 0.1672, 0.9728], ["O", 0.1127, 0.5098, 0.9005], ["Ba", 0.8423, 0.0063, 0.9329], ["O", 0.3325, 0.1347, 0.5957], ["O", 0.6801, 0.337, 0.5935], ["O", 0.9708, 0.2131, 0.7863]]}, "definitions": "The barrier for holes is the channel's valence edge less the insulator's, and that for electrons is the insulator's conduction edge less the channel's. By our own rule, the glass's valence edge passes over one filled level for every 20 anions, which in oxides usually puts it 0.2 to 0.7 eV under the highest, and with nitrogen can put it further. Its conduction edge passes over up to as many empty levels that are spread over fewer than ten atoms.", "run_times": ["r²SCAN and HSE06 on the channel's crystal (4 atoms): 11 s on 16 vCPUs (Intel Xeon).", "melt, quench and vibrations of the glass with PET-MAD, 6 runs (105 atoms): 1,019 to 1,570 s each on 4 vCPUs (AMD EPYC, Intel Xeon).", "r²SCAN relaxation of the glass in the DFT code, 6 runs (105 atoms): 133 to 418 s each on 16 vCPUs (AMD EPYC).", "levels of the glass in the DFT code, once with HSE06 and twice with dielectric-dependent PBE0, 6 runs (105 atoms): 228 to 705 s each on 16 vCPUs (AMD EPYC, Intel Xeon).", "melt and quench of the insulator on the channel with PET-MAD, 10 runs (287 atoms): 777 to 1,509 s each on 16 vCPUs (AMD EPYC, Intel Xeon).", "r²SCAN relaxation of the stack in the DFT code, 10 runs (377 atoms): 373 to 1,423 s each on 16 vCPUs (AMD EPYC, Intel Xeon)."]}